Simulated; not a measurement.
{"formula": "VCo9Al2", "space_group": "P4/mmm", "property": "Bader charges", "method": {"name": "r²SCAN, with Bader's analysis of the density", "program": "our DFT code", "known_error": "In our tests on over 100 crystals, our DFT code's and VASP's mean charges of an element differed by 0.01 e in the median, and by about 0.3 e at most, in perchlorates, where our DFT code's match a calculation with all the electrons."}, "notes": ["Sites are numbered by element in the order of the structure's list, and are given only where an element's atoms differ by 0.05 e or more.", "A Bader charge is not an oxidation state: in a salt it's usually smaller, and in an alloy it also counts how the atoms share the space.", "Our own script averages the atoms' charges, and gives any maximum of the density on a bond between two like atoms of a non-metal or metalloid to those atoms.", "Electrons between the atoms, as in an electride, count as an atom's unless the density has a maximum there.", "The remaining notes are on the crystal's structure and ground state.", "r²SCAN puts the magnetic metals Cr, Fe and Co too low in energy beside many of their compounds, so one that has been made can seem unstable, most of all where that element is among its competing phases.", "r²SCAN can give a metal moments that are too large, or that the real one lacks, and can choose the wrong order."], "values": {"mean_charges_e": {"V": 1.05, "Co": -0.54, "Al": 1.89}, "charges_of_unlike_sites_e": {"Co1": -0.34, "Co2": -0.63, "Co3": -0.64, "Co4": -0.49}, "mean_basin_volumes_Å3": {"V": 9.2, "Co": 12.9, "Al": 5.5}}, "structure": {"cell": {"a": 3.567, "c": 10.697}, "sites": [["V", "1a", 0, 0, 0], ["Co", "1c", 0.5, 0.5, 0], ["Co", "2e", 0, 0.5, 0.5], ["Co", "2h", 0.5, 0.5, 0.3307], ["Co", "4i", 0, 0.5, 0.1631], ["Al", "2g", 0, 0, 0.332]], "relaxed_in": "r²SCAN", "starting_structure": "a guess, made by putting other elements into another crystal's structure, and relaxing or resizing it with learned potentials"}, "ground_state": {"method": "r²SCAN", "program": "our DFT code", "energy_above_hull_meV_per_atom": 120, "magnetic_order": "ferrimagnetic"}, "run_times": {"this_property": ["Our DFT code, r²SCAN single point with Bader charges (12 atoms, 726 k-points, spin-polarised): 47 s on 16 vCPUs (AMD EPYC)."]}}